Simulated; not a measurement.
{"formula": "C24H18CuN8O2", "space_group": "P-1", "property": "Bader charges", "method": {"name": "r²SCAN+rVV10, with Bader's analysis of the density", "program": "our DFT code", "known_error": "In our tests on over 100 crystals, our DFT code's and VASP's mean charges of an element differed by 0.01 e in the median, and by about 0.3 e at most, in perchlorates, where our DFT code's match a calculation with all the electrons."}, "notes": ["Sites are numbered by element in the order of the structure's list, and are given only where an element's atoms differ by 0.05 e or more.", "A Bader charge is not an oxidation state: in a salt it's usually smaller, and in an alloy it also counts how the atoms share the space.", "Our own script averages the atoms' charges, and gives any maximum of the density on a bond between two like atoms of a non-metal or metalloid to those atoms.", "The remaining notes are on the crystal's structure and ground state.", "r²SCAN makes azides too stable beside N₂. So an azide can seem stable though the real one would release energy by giving off N₂.", "Without a U, the gap in r²SCAN+rVV10 of a compound with moments on an open d shell can be several times too narrow.", "r²SCAN+rVV10 can choose the wrong magnetic order, or give one to a crystal that really has none."], "values": {"mean_charges_e": {"Cu": 1.11, "C": 0.15, "O": -1.17, "N": -0.5, "H": 0.09}, "charges_of_unlike_sites_e": {"C1": 0.55, "C2": -0.01, "C3": -0.05, "C4": 1.01, "C5": 0.51, "C6": -0.01, "C7": -0.05, "C8": -0.03, "C9": -0.04, "C10": -0.01, "C11": -0.01, "C12": -0.05, "N1": -1.31, "N2": -0.1, "N3": -0.24, "N4": -0.35, "H1": 0.13, "H2": 0.12, "H3": 0.04, "H4": 0.06, "H5": 0.1, "H6": 0.1, "H7": 0.09, "H8": 0.08, "H9": 0.06}, "mean_basin_volumes_Å3": {"Cu": 10.2, "C": 9.9, "O": 17.6, "N": 13.8, "H": 5.9}}, "structure": {"cell": {"a": 3.606, "b": 8.702, "c": 16.386, "alpha": 94.18, "beta": 96.21, "gamma": 100.92}, "sites": [["Cu", "1a", 0, 0, 0], ["C", "2i", 0.0444, 0.2838, 0.1095], ["C", "2i", 0.0831, 0.3769, 0.1834], ["C", "2i", 0.196, 0.3175, 0.2565], ["C", "2i", 0.2045, 0.4026, 0.3399], ["C", "2i", 0.2268, 0.0803, 0.176], ["C", "2i", 0.2703, 0.1657, 0.252], ["C", "2i", 0.2969, 0.11, 0.6067], ["C", "2i", 0.2876, 0.1841, 0.6843], ["C", "2i", 0.3834, 0.5708, 0.3568], ["C", "2i", 0.3761, 0.6461, 0.435], ["C", "2i", 0.463, 0.196, 0.5469], ["C", "2i", 0.4407, 0.3429, 0.7023], ["O", "2i", 0.0522, 0.3272, 0.3919], ["N", "2i", 0.1123, 0.1378, 0.1058], ["N", "2i", 0.3096, 0.3719, 0.9056], ["N", "2i", 0.3664, 0.2554, 0.9291], ["N", "2i", 0.4312, 0.1352, 0.9533], ["H", "2i", 0.0147, 0.4922, 0.1815], ["H", "2i", 0.0464, 0.6727, 0.9481], ["H", "2i", 0.1547, 0.1189, 0.7309], ["H", "2i", 0.1709, -0.0141, 0.5927], ["H", "2i", 0.2418, 0.5804, 0.4812], ["H", "2i", 0.284, 0.9624, 0.1693], ["H", "2i", 0.3618, 0.1156, 0.3075], ["H", "2i", 0.4211, 0.3977, 0.7627], ["H", "2i", 0.4677, 0.1404, 0.4858]], "relaxed_in": "r²SCAN+rVV10", "starting_structure": "a measured one from the Crystallography Open Database"}, "ground_state": {"method": "r²SCAN+rVV10", "program": "our DFT code", "energy_above_hull_meV_per_atom": 300, "magnetic_order": "antiferromagnetic"}, "notes_on_the_results": {"notes": ["The remaining notes are on the crystal's structure and ground state.", "Its volume ends 8% smaller than in the measured structure from which it began. The calculation leaves out thermal and zero-point expansion."]}, "run_times": {"this_property": ["Our DFT code, r²SCAN+rVV10 single point with Bader charges (106 atoms, 48 k-points, spin-polarised): 4.5 min on 16 vCPUs (Intel Xeon)."]}}